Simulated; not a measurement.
{"formula": "Sr2CoMnO6", "space_group": "I4/mmm", "property": "magnetocrystalline anisotropy and orbital moments", "method": {"name": "r²SCAN with spin–orbit coupling, by second variation with a local stand-in for r²SCAN's exchange–correlation kernel in the spins' response", "program": "dft", "known_error": "On 20 ferromagnetic metals in our tests, given their measured structures and orders, it had the measured easy direction for 15 and the anisotropy constant within a factor of two for 10, but another order can reverse its sign."}, "notes": ["The finest k-mesh has 2,744 points, with 73 empty bands and a smearing of 0.1 eV.", "An element's sites are numbered as they come in the structure.", "The remaining notes are on the crystal's structure and ground state.", "r²SCAN+U can choose the wrong magnetic order, or give one to a crystal that really has none."], "caution": "The crystal's structure or ground state is in some doubt; see the notes after the results.", "structure": {"cell": {"a": 5.494, "c": 7.549}, "sites": [["Sr", "4d", 0, 0.5, 0.25], ["Co", "2a", 0, 0, 0], ["Mn", "2b", 0, 0, 0.5], ["O", "4e", 0, 0, 0.2468], ["O", "8h", 0.2561, 0.2561, 0]], "relaxed_in": "r²SCAN+U (U = 2.3 eV on Co and 1.7 eV on Mn)", "starting_structure": "a calculated one from the Alexandria database"}, "values": {"anisotropy_constant_MJ_per_m3": null}, "ground_state": {"method": "r²SCAN+U", "program": "dft", "energy_above_hull_meV_per_atom": 63, "magnetic_order": "ferromagnetic"}, "notes_on_the_results": {"notes": ["None of the figures below is given as a value, since it is an oxide or a halide that comes out as a metal, which is often false and then spoils the anisotropy.", "Spin–orbit coupling is added to the collinear state by second variation. In r²SCAN the spin moments within atomic spheres are Co 2.85, Mn 2.60, O1 0.28, O2 0.24 μB. This calculation leaves out the U, so its moments and gap differ from the ground state's. The net spin moment gives μ₀M = 0.78 T. The magnetic atoms are taken to be those of Co and Mn.", "The spins come out lying in the plane at right angles to c. Along c they cost 0.055 meV per magnetic atom more, so K = −0.156 MJ/m³, to within about 0.098 from the k-points and their smearing.", "Orbital moments within atomic spheres, in second variation, with the spins along c and then along a, and positive where parallel to the atom's spin: Co 0.060 and 0.055; Mn −0.013 and −0.015; O1 −0.002 and 0.004; O2 0.003 and 0.002 μB.", "The remaining notes are on the crystal's structure and ground state.", "The crystal comes out as a metal with its U, which suits insulators: a U favours moments, and an order of charges or orbitals that would open a gap can be missed."]}, "run_times": {"this_property": ["r²SCAN single point with force-theorem magnetic anisotropy (10 atoms, 7×7×7 k-mesh, spin-polarised): 32 s on 4 vCPUs (AMD EPYC).", "r²SCAN single point with force-theorem magnetic anisotropy (10 atoms, 7×7×7 k-mesh, 14×14×14 k-mesh for the non-self-consistent bands, spin-polarised): 65 s on 16 vCPUs (Intel Xeon).", "pymatgen, Ewald sums of magnetic dipoles: 1 s on 4 vCPUs (Intel Xeon).", "Together these used 20 vCPU-minutes."]}}